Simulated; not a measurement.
{"series": "Core levels after adsorption of AlMe2Cl on NHx-ended silicon nitride", "what_changes": "its form and face", "about": "These values are gathered from the members' own records, and the series may have further members that aren't given here. A pair of members is compared in the methods that have both. The methods disagree on it if two put it in opposite orders, each by more than any stated margin, and it's otherwise too close to tell if one is within that margin. Signs are counted likewise. A percentage is null where the mean size is within the margin. Agreement between methods doesn't show that they're right.", "quantities": [{"quantity": "Al 2p3/2 binding energy from the clean face's vacuum level, in eV", "methods_and_checks": ["Plane-wave PAW DFT in VASP 6.6.1, as the difference of total energies with and without a core hole, corrected on a surface for the hole's periodic images. Each functional takes the same structure, which r²SCAN+rVV10 in our DFT code relaxed, mostly from a learned potential's proposal. Each element's binding energies are tied to one measured line, so the functionals' agreement on their size shows little, and it's their changes between members that test them. The runs have a frozen core, and on our test molecules r²SCAN's 2p shifts of Al, Si, P and S were on average 6 to 7% larger than all-electron PySCF's, by up to 0.6 eV, and some metals' were off by as large a share or more. A small shift whose initial- and final-state parts nearly cancel can be off by a larger one. A member with unlike atoms of an element gives the sort that its note names. Unless the quantity names an element, that atom can be of another element from one member to the next, as the one that binds comes first. Outside metals each face has its own zero, its vacuum level, so a change of binding energy between faces includes that of their potentials, and spectra wouldn't show it as it stands. Members can differ in their site and coverage, and their own records have the known errors."], "members": [{"member": "β-Si₃N₄(0001) with 6.0 NH₂ and 6.0 NH per nm²", "note": "2p3/2 of Al in AlMe2Cl, bonded to 2 C and Cl, and to N of the surface; its sort is unchecked against measurements", "r²SCAN": 77.04, "HSE06": 76.97, "PBEsol": 76.91}, {"member": "β-Si₃N₄(10-10) with 4.5 NH₂ and 4.5 NH per nm²", "note": "2p3/2 of Al in AlMe2Cl, bonded to 2 C and Cl, and to N of the surface; its sort is unchecked against measurements", "r²SCAN": 77.63, "HSE06": 77.56, "PBEsol": 77.5}, {"member": "amorphous Si₃N₄ with 4.3 NH₂ and 4.3 NH per nm²", "note": "2p3/2 of Al in AlMe2Cl, bonded to 2 C and Cl, and to N of the surface; its sort is unchecked against measurements", "r²SCAN": 77.02, "HSE06": 76.95, "PBEsol": 76.9}], "agreement": {"margin": 0.1, "all methods": {"on_each_member's_sign": {"agree": 3, "disagree": 0}, "on_each_pair's_order": {"agree": 2, "disagree": 0, "too_close_to_tell": 1}}, "HSE06 against r²SCAN": {"on_each_member's_sign": {"agree": 3, "disagree": 0}, "on_each_pair's_order": {"agree": 2, "disagree": 0, "too_close_to_tell": 1}, "mean_difference": -0.07, "mean_absolute_difference_as_percent_of_the_mean_size": 0.1, "mean_absolute_difference_in_changes_between_members_as_percent_of_their_mean_size": 0.0}, "PBEsol against r²SCAN": {"on_each_member's_sign": {"agree": 3, "disagree": 0}, "on_each_pair's_order": {"agree": 2, "disagree": 0, "too_close_to_tell": 1}, "mean_difference": -0.127, "mean_absolute_difference_as_percent_of_the_mean_size": 0.2, "mean_absolute_difference_in_changes_between_members_as_percent_of_their_mean_size": 1.6}}}, {"quantity": "shift from free AlMe2Cl's Al bonded to 2 C and Cl, in eV", "methods_and_checks": ["Plane-wave PAW DFT in VASP 6.6.1, as the difference of total energies with and without a core hole, corrected on a surface for the hole's periodic images. Each functional takes the same structure, which r²SCAN+rVV10 in our DFT code relaxed, mostly from a learned potential's proposal. Each element's binding energies are tied to one measured line, so the functionals' agreement on their size shows little, and it's their changes between members that test them. The runs have a frozen core, and on our test molecules r²SCAN's 2p shifts of Al, Si, P and S were on average 6 to 7% larger than all-electron PySCF's, by up to 0.6 eV, and some metals' were off by as large a share or more. A small shift whose initial- and final-state parts nearly cancel can be off by a larger one. A member with unlike atoms of an element gives the sort that its note names. Unless the quantity names an element, that atom can be of another element from one member to the next, as the one that binds comes first. Outside metals each face has its own zero, its vacuum level, so a change of binding energy between faces includes that of their potentials, and spectra wouldn't show it as it stands. Members can differ in their site and coverage, and their own records have the known errors."], "members": [{"member": "β-Si₃N₄(0001) with 6.0 NH₂ and 6.0 NH per nm²", "note": "2p3/2 of Al in AlMe2Cl, bonded to 2 C and Cl, and to N of the surface; counted from free AlMe2Cl's Al bonded to 2 C and Cl; its sort is unchecked against measurements", "r²SCAN": -3.42, "HSE06": -3.47, "PBEsol": -3.46}, {"member": "β-Si₃N₄(10-10) with 4.5 NH₂ and 4.5 NH per nm²", "note": "2p3/2 of Al in AlMe2Cl, bonded to 2 C and Cl, and to N of the surface; counted from free AlMe2Cl's Al bonded to 2 C and Cl; its sort is unchecked against measurements", "r²SCAN": -2.83, "HSE06": -2.87, "PBEsol": -2.87}, {"member": "amorphous Si₃N₄ with 4.3 NH₂ and 4.3 NH per nm²", "note": "2p3/2 of Al in AlMe2Cl, bonded to 2 C and Cl, and to N of the surface; counted from free AlMe2Cl's Al bonded to 2 C and Cl; its sort is unchecked against measurements", "r²SCAN": -3.44, "HSE06": -3.48, "PBEsol": -3.46}], "agreement": {"margin": 0.1, "all methods": {"on_each_member's_sign": {"agree": 3, "disagree": 0}, "on_each_pair's_order": {"agree": 2, "disagree": 0, "too_close_to_tell": 1}}, "HSE06 against r²SCAN": {"on_each_member's_sign": {"agree": 3, "disagree": 0}, "on_each_pair's_order": {"agree": 2, "disagree": 0, "too_close_to_tell": 1}, "mean_difference": -0.0433, "mean_absolute_difference_as_percent_of_the_mean_size": 1.3, "mean_absolute_difference_in_changes_between_members_as_percent_of_their_mean_size": 1.6}, "PBEsol against r²SCAN": {"on_each_member's_sign": {"agree": 3, "disagree": 0}, "on_each_pair's_order": {"agree": 2, "disagree": 0, "too_close_to_tell": 1}, "mean_difference": -0.0333, "mean_absolute_difference_as_percent_of_the_mean_size": 1.0, "mean_absolute_difference_in_changes_between_members_as_percent_of_their_mean_size": 3.3}}}, {"quantity": "Cl 2p3/2 binding energy from the clean face's vacuum level, in eV", "methods_and_checks": ["Plane-wave PAW DFT in VASP 6.6.1, as the difference of total energies with and without a core hole, corrected on a surface for the hole's periodic images. Each functional takes the same structure, which r²SCAN+rVV10 in our DFT code relaxed, mostly from a learned potential's proposal. Each element's binding energies are tied to one measured line, so the functionals' agreement on their size shows little, and it's their changes between members that test them. The runs have a frozen core, and on our test molecules r²SCAN's 2p shifts of Al, Si, P and S were on average 6 to 7% larger than all-electron PySCF's, by up to 0.6 eV, and some metals' were off by as large a share or more. A small shift whose initial- and final-state parts nearly cancel can be off by a larger one. A member with unlike atoms of an element gives the sort that its note names. Unless the quantity names an element, that atom can be of another element from one member to the next, as the one that binds comes first. Outside metals each face has its own zero, its vacuum level, so a change of binding energy between faces includes that of their potentials, and spectra wouldn't show it as it stands. Members can differ in their site and coverage, and their own records have the known errors."], "members": [{"member": "β-Si₃N₄(0001) with 6.0 NH₂ and 6.0 NH per nm²", "note": "2p3/2 of Cl in AlMe2Cl, bonded to Al; its sort is unchecked against measurements", "r²SCAN": 202.6, "HSE06": 202.55, "PBEsol": 202.62}, {"member": "β-Si₃N₄(10-10) with 4.5 NH₂ and 4.5 NH per nm²", "note": "2p3/2 of Cl in AlMe2Cl, bonded to Al; its sort is unchecked against measurements", "r²SCAN": 203.19, "HSE06": 203.14, "PBEsol": 203.2}, {"member": "amorphous Si₃N₄ with 4.3 NH₂ and 4.3 NH per nm²", "note": "2p3/2 of Cl in AlMe2Cl, bonded to Al; its sort is unchecked against measurements", "r²SCAN": 202.74, "HSE06": 202.7, "PBEsol": 202.76}], "agreement": {"margin": 0.1, "all methods": {"on_each_member's_sign": {"agree": 3, "disagree": 0}, "on_each_pair's_order": {"agree": 3, "disagree": 0}}, "HSE06 against r²SCAN": {"on_each_member's_sign": {"agree": 3, "disagree": 0}, "on_each_pair's_order": {"agree": 3, "disagree": 0}, "mean_difference": -0.0467, "mean_absolute_difference_as_percent_of_the_mean_size": 0.0, "mean_absolute_difference_in_changes_between_members_as_percent_of_their_mean_size": 1.7}, "PBEsol against r²SCAN": {"on_each_member's_sign": {"agree": 3, "disagree": 0}, "on_each_pair's_order": {"agree": 3, "disagree": 0}, "mean_difference": 0.0167, "mean_absolute_difference_as_percent_of_the_mean_size": 0.0, "mean_absolute_difference_in_changes_between_members_as_percent_of_their_mean_size": 1.7}}}, {"quantity": "shift from free AlMe2Cl's Cl bonded to Al, in eV", "methods_and_checks": ["Plane-wave PAW DFT in VASP 6.6.1, as the difference of total energies with and without a core hole, corrected on a surface for the hole's periodic images. Each functional takes the same structure, which r²SCAN+rVV10 in our DFT code relaxed, mostly from a learned potential's proposal. Each element's binding energies are tied to one measured line, so the functionals' agreement on their size shows little, and it's their changes between members that test them. The runs have a frozen core, and on our test molecules r²SCAN's 2p shifts of Al, Si, P and S were on average 6 to 7% larger than all-electron PySCF's, by up to 0.6 eV, and some metals' were off by as large a share or more. A small shift whose initial- and final-state parts nearly cancel can be off by a larger one. A member with unlike atoms of an element gives the sort that its note names. Unless the quantity names an element, that atom can be of another element from one member to the next, as the one that binds comes first. Outside metals each face has its own zero, its vacuum level, so a change of binding energy between faces includes that of their potentials, and spectra wouldn't show it as it stands. Members can differ in their site and coverage, and their own records have the known errors."], "members": [{"member": "β-Si₃N₄(0001) with 6.0 NH₂ and 6.0 NH per nm²", "note": "2p3/2 of Cl in AlMe2Cl, bonded to Al; counted from free AlMe2Cl's Cl bonded to Al; its sort is unchecked against measurements", "r²SCAN": -2.75, "HSE06": -2.77, "PBEsol": -2.75}, {"member": "β-Si₃N₄(10-10) with 4.5 NH₂ and 4.5 NH per nm²", "note": "2p3/2 of Cl in AlMe2Cl, bonded to Al; counted from free AlMe2Cl's Cl bonded to Al; its sort is unchecked against measurements", "r²SCAN": -2.16, "HSE06": -2.18, "PBEsol": -2.17}, {"member": "amorphous Si₃N₄ with 4.3 NH₂ and 4.3 NH per nm²", "note": "2p3/2 of Cl in AlMe2Cl, bonded to Al; counted from free AlMe2Cl's Cl bonded to Al; its sort is unchecked against measurements", "r²SCAN": -2.61, "HSE06": -2.63, "PBEsol": -2.6}], "agreement": {"margin": 0.1, "all methods": {"on_each_member's_sign": {"agree": 3, "disagree": 0}, "on_each_pair's_order": {"agree": 3, "disagree": 0}}, "HSE06 against r²SCAN": {"on_each_member's_sign": {"agree": 3, "disagree": 0}, "on_each_pair's_order": {"agree": 3, "disagree": 0}, "mean_difference": -0.02, "mean_absolute_difference_as_percent_of_the_mean_size": 0.8, "mean_absolute_difference_in_changes_between_members_as_percent_of_their_mean_size": 0.0}, "PBEsol against r²SCAN": {"on_each_member's_sign": {"agree": 3, "disagree": 0}, "on_each_pair's_order": {"agree": 3, "disagree": 0}, "mean_difference": 0.0, "mean_absolute_difference_as_percent_of_the_mean_size": 0.3, "mean_absolute_difference_in_changes_between_members_as_percent_of_their_mean_size": 3.4}}}, {"quantity": "C 1s binding energy from the clean face's vacuum level, in eV", "methods_and_checks": ["Plane-wave PAW DFT in VASP 6.6.1, as the difference of total energies with and without a core hole, corrected on a surface for the hole's periodic images. Each functional takes the same structure, which r²SCAN+rVV10 in our DFT code relaxed, mostly from a learned potential's proposal. Each element's binding energies are tied to one measured line, so the functionals' agreement on their size shows little, and it's their changes between members that test them. The runs have a frozen core, and on our test molecules r²SCAN's 2p shifts of Al, Si, P and S were on average 6 to 7% larger than all-electron PySCF's, by up to 0.6 eV, and some metals' were off by as large a share or more. A small shift whose initial- and final-state parts nearly cancel can be off by a larger one. A member with unlike atoms of an element gives the sort that its note names. Unless the quantity names an element, that atom can be of another element from one member to the next, as the one that binds comes first. Outside metals each face has its own zero, its vacuum level, so a change of binding energy between faces includes that of their potentials, and spectra wouldn't show it as it stands. Members can differ in their site and coverage, and their own records have the known errors."], "members": [{"member": "β-Si₃N₄(0001) with 6.0 NH₂ and 6.0 NH per nm²", "note": "1s of C in AlMe2Cl, bonded to 3 H and Al; its sort is unchecked against measurements", "r²SCAN": 287.18, "HSE06": 287.21, "PBEsol": 287.26}, {"member": "β-Si₃N₄(10-10) with 4.5 NH₂ and 4.5 NH per nm²", "note": "1s of C in AlMe2Cl, bonded to 3 H and Al; the mean of 1 at 287.68 and 1 at 287.77 in r²SCAN; its sort is unchecked against measurements", "r²SCAN": 287.72, "HSE06": 287.75, "PBEsol": 287.8}, {"member": "amorphous Si₃N₄ with 4.3 NH₂ and 4.3 NH per nm²", "note": "1s of C in AlMe2Cl, bonded to 3 H and Al; its sort is unchecked against measurements", "r²SCAN": 287.07, "HSE06": 287.1, "PBEsol": 287.15}], "agreement": {"margin": 0.1, "all methods": {"on_each_member's_sign": {"agree": 3, "disagree": 0}, "on_each_pair's_order": {"agree": 3, "disagree": 0}}, "HSE06 against r²SCAN": {"on_each_member's_sign": {"agree": 3, "disagree": 0}, "on_each_pair's_order": {"agree": 3, "disagree": 0}, "mean_difference": 0.03, "mean_absolute_difference_as_percent_of_the_mean_size": 0.0, "mean_absolute_difference_in_changes_between_members_as_percent_of_their_mean_size": 0.0}, "PBEsol against r²SCAN": {"on_each_member's_sign": {"agree": 3, "disagree": 0}, "on_each_pair's_order": {"agree": 3, "disagree": 0}, "mean_difference": 0.08, "mean_absolute_difference_as_percent_of_the_mean_size": 0.0, "mean_absolute_difference_in_changes_between_members_as_percent_of_their_mean_size": 0.0}}}, {"quantity": "shift from free AlMe2Cl's C bonded to 3 H and Al, in eV", "methods_and_checks": ["Plane-wave PAW DFT in VASP 6.6.1, as the difference of total energies with and without a core hole, corrected on a surface for the hole's periodic images. Each functional takes the same structure, which r²SCAN+rVV10 in our DFT code relaxed, mostly from a learned potential's proposal. Each element's binding energies are tied to one measured line, so the functionals' agreement on their size shows little, and it's their changes between members that test them. The runs have a frozen core, and on our test molecules r²SCAN's 2p shifts of Al, Si, P and S were on average 6 to 7% larger than all-electron PySCF's, by up to 0.6 eV, and some metals' were off by as large a share or more. A small shift whose initial- and final-state parts nearly cancel can be off by a larger one. A member with unlike atoms of an element gives the sort that its note names. Unless the quantity names an element, that atom can be of another element from one member to the next, as the one that binds comes first. Outside metals each face has its own zero, its vacuum level, so a change of binding energy between faces includes that of their potentials, and spectra wouldn't show it as it stands. Members can differ in their site and coverage, and their own records have the known errors."], "members": [{"member": "β-Si₃N₄(0001) with 6.0 NH₂ and 6.0 NH per nm²", "note": "1s of C in AlMe2Cl, bonded to 3 H and Al; counted from free AlMe2Cl's C bonded to 3 H and Al; its sort is unchecked against measurements", "r²SCAN": -2.72, "HSE06": -2.73, "PBEsol": -2.73}, {"member": "β-Si₃N₄(10-10) with 4.5 NH₂ and 4.5 NH per nm²", "note": "1s of C in AlMe2Cl, bonded to 3 H and Al; the mean of 1 at -2.23 and 1 at -2.14 in r²SCAN; counted from free AlMe2Cl's C bonded to 3 H and Al; its sort is unchecked against measurements", "r²SCAN": -2.18, "HSE06": -2.19, "PBEsol": -2.19}, {"member": "amorphous Si₃N₄ with 4.3 NH₂ and 4.3 NH per nm²", "note": "1s of C in AlMe2Cl, bonded to 3 H and Al; counted from free AlMe2Cl's C bonded to 3 H and Al; its sort is unchecked against measurements", "r²SCAN": -2.84, "HSE06": -2.84, "PBEsol": -2.84}], "agreement": {"margin": 0.1, "all methods": {"on_each_member's_sign": {"agree": 3, "disagree": 0}, "on_each_pair's_order": {"agree": 3, "disagree": 0}}, "HSE06 against r²SCAN": {"on_each_member's_sign": {"agree": 3, "disagree": 0}, "on_each_pair's_order": {"agree": 3, "disagree": 0}, "mean_difference": -0.00667, "mean_absolute_difference_as_percent_of_the_mean_size": 0.3, "mean_absolute_difference_in_changes_between_members_as_percent_of_their_mean_size": 1.5}, "PBEsol against r²SCAN": {"on_each_member's_sign": {"agree": 3, "disagree": 0}, "on_each_pair's_order": {"agree": 3, "disagree": 0}, "mean_difference": -0.00667, "mean_absolute_difference_as_percent_of_the_mean_size": 0.3, "mean_absolute_difference_in_changes_between_members_as_percent_of_their_mean_size": 1.5}}}, {"quantity": "shift from the substrate's own line, of a surface atom that the species has changed, in eV", "methods_and_checks": ["Plane-wave PAW DFT in VASP 6.6.1, as the difference of total energies with and without a core hole, corrected on a surface for the hole's periodic images. Each functional takes the same structure, which r²SCAN+rVV10 in our DFT code relaxed, mostly from a learned potential's proposal. Each element's binding energies are tied to one measured line, so the functionals' agreement on their size shows little, and it's their changes between members that test them. The runs have a frozen core, and on our test molecules r²SCAN's 2p shifts of Al, Si, P and S were on average 6 to 7% larger than all-electron PySCF's, by up to 0.6 eV, and some metals' were off by as large a share or more. A small shift whose initial- and final-state parts nearly cancel can be off by a larger one. A member with unlike atoms of an element gives the sort that its note names. Unless the quantity names an element, that atom can be of another element from one member to the next, as the one that binds comes first. Outside metals each face has its own zero, its vacuum level, so a change of binding energy between faces includes that of their potentials, and spectra wouldn't show it as it stands. Members can differ in their site and coverage, and their own records have the known errors."], "members": [{"member": "β-Si₃N₄(0001) with 6.0 NH₂ and 6.0 NH per nm²", "note": "1s of surface N bonded to 2 H and Si, and to Al of the species; its sort is unchecked against measurements", "r²SCAN": 2.43, "HSE06": 2.46, "PBEsol": 2.24}, {"member": "β-Si₃N₄(10-10) with 4.5 NH₂ and 4.5 NH per nm²", "note": "1s of surface N bonded to 2 H and Si, and to Al of the species; its sort is unchecked against measurements", "r²SCAN": 1.7, "HSE06": 1.72, "PBEsol": 1.54}, {"member": "amorphous Si₃N₄ with 4.3 NH₂ and 4.3 NH per nm²", "note": "1s of surface N bonded to H and 2 Si, and to Al of the species; its sort is unchecked against measurements", "r²SCAN": 1.2, "HSE06": 1.21, "PBEsol": 1.09}], "agreement": {"margin": 0.1, "all methods": {"on_each_member's_sign": {"agree": 3, "disagree": 0}, "on_each_pair's_order": {"agree": 3, "disagree": 0}}, "HSE06 against r²SCAN": {"on_each_member's_sign": {"agree": 3, "disagree": 0}, "on_each_pair's_order": {"agree": 3, "disagree": 0}, "mean_difference": 0.02, "mean_absolute_difference_as_percent_of_the_mean_size": 1.1, "mean_absolute_difference_in_changes_between_members_as_percent_of_their_mean_size": 1.6}, "PBEsol against r²SCAN": {"on_each_member's_sign": {"agree": 3, "disagree": 0}, "on_each_pair's_order": {"agree": 3, "disagree": 0}, "mean_difference": -0.153, "mean_absolute_difference_as_percent_of_the_mean_size": 8.6, "mean_absolute_difference_in_changes_between_members_as_percent_of_their_mean_size": 6.5}}}]}